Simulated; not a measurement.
{"formula": "Cu2IrGa", "space_group": "P4/mmm", "property": "orbital make-up of the electronic states", "method": {"name": "r²SCAN, with Löwdin's projections of the states", "program": "our DFT code", "known_error": "In our tests on 61 crystals, our DFT code and VASP agreed within 0.05 eV on a centre and 1 point on a share nine times in ten, but another choice of orbitals often changes a share by 10 to 60% of itself, and typically moves a centre by 0.1 eV, or by 0.3 for an early metal's d and 0.7 for a metal's p."}, "notes": ["Our DFT code projects the states on free atoms' orbitals, made orthogonal by Löwdin's method, and our own script averages over energy, so counts and shares are approximate.", "A shell's centre is the mean energy of the middle 80% of its filled states, over all its element's atoms, and its marks are the means around their 10% and 90% points. Its count includes its share of the bonds, so a formally empty shell has one too.", "Energies are from the Fermi level, and states are counted down to −12 eV, or −17 for Ga 4s and Ga 4p. A shell may have gaps between its marks, so its centre is a mean and needn't be a level. Weight in a distant band can pull a mark far out, and the centre too.", "Densities of states are of both spins, and are converged to about 5%, except beside narrow peaks and in dips. Those at the Fermi level are averaged over about 0.1 eV, so beside a steep edge they take in its tail.", "The rest of the states lies in shells that aren't named, such as most elements' outer s, or in no orbital, as between the atoms. Most metals' empty p shells aren't projected on, so their neighbours' counts and shares take in part of that weight.", "These states are calculated without spin–orbit coupling, which would split Ir 5d."], "structure": {"cell": {"a": 3.635, "c": 3.875}, "sites": [["Cu", "2e", 0, 0.5, 0.5], ["Ir", "1a", 0, 0, 0], ["Ga", "1c", 0.5, 0.5, 0]], "relaxed_in": "r²SCAN", "starting_structure": "a calculated one from the Alexandria database"}, "values": {"filled_shells": {"Cu 3d": {"electrons_per_atom": 9.7, "centre_eV": -3.13, "lower_mark_eV": -4.6, "upper_mark_eV": -1.7}, "Ir 5d": {"electrons_per_atom": 8.3, "centre_eV": -2.83, "lower_mark_eV": -5.4, "upper_mark_eV": -0.8}, "Ga 4s": {"electrons_per_atom": 1.2, "centre_eV": -7.56, "lower_mark_eV": -10.0, "upper_mark_eV": -1.9}, "Ga 4p": {"electrons_per_atom": 2.4, "centre_eV": -4.68, "lower_mark_eV": -7.8, "upper_mark_eV": -1.5}}, "states_at_the_fermi_level_per_eV_per_atom": 0.25, "mean_states_per_eV_per_atom_in_ranges_from_the_fermi_level": {"−1.5 to 0 eV": 0.69, "−0.3 to 0 eV": 0.36, "0 to 0.3 eV": 0.21, "0 to 1.5 eV": 0.3}, "shares_at_the_fermi_level_percent": {"Ir 5d": 43, "Ga 4p": 18, "Cu 3d": 14, "Ga 4s": 7, "the rest": 18}, "states_at_the_fermi_level_per_eV_per_atom_of_its_element": {"Cu 3d": 0.068, "Ir 5d": 0.43, "Ga 4s": 0.07, "Ga 4p": 0.18}}, "ground_state": {"method": "r²SCAN", "program": "our DFT code", "energy_above_hull_meV_per_atom": 15, "magnetic_order": "none"}, "notes_on_the_results": {"notes": ["Within 1.5 eV of the Fermi level the density of states, per eV and atom and averaged over about 0.1 eV, is highest (1.23) at the lower end of that range. Within 1.5 eV of the Fermi level it is lowest (0.17) at +0.40 eV."]}, "run_times": {"this_property": ["Our DFT code, r²SCAN single point with density of states (4 atoms, 900 k-points, 5,508-point k-mesh for the density of states): 22 s on 4 vCPUs (AMD EPYC)."]}}